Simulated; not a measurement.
{"formula": "HgGa2S4", "space_group": "I-4", "property": "electronic permittivity and Born charges", "method": {"name": "HSE06 perturbation theory, with the ions held, on the structure from r²SCAN", "program": "dft", "known_error": "In our tests of HSE06 on 19 crystals without moments, the electronic permittivity was typically 2% from the measured one, and at worst 35% too low."}, "notes": ["Those differ slightly, which adds to the error of any difference between the runs, and can by itself fail a check.", "The indices and the reflectance, at normal incidence, hold well below the gap and above the vibrations, and the polarisability is by Clausius and Mossotti's relation. A single permittivity is a mean over directions, and the single index and the reflectance follow from the mean electronic permittivity. The principal indices are listed lowest first, and the birefringence is their spread.", "Tensors have x along a and y in the plane of a and b, and a Born tensor is that of the atom at its site's listed position, with a row for each direction of the field. An element's sites are numbered in the structure's order.", "The structure's stability wasn't tested in HSE06.", "The values leave out spin–orbit coupling.", "The remaining notes are on the crystal's structure and ground state.", "The gap in r²SCAN is typically 20 to 30% too narrow, by our tests."], "caution": "Some of these results are doubtful; see the notes after them.", "structure": {"cell": {"a": 5.588, "c": 10.26}, "sites": [["Hg", "2a", 0, 0, 0], ["Ga", "2b", 0, 0, 0.5], ["Ga", "2c", 0, 0.5, 0.25], ["S", "8g", 0.2306, 0.2269, 0.6365]], "relaxed_in": "r²SCAN", "starting_structure": "a measured one from the Crystallography Open Database"}, "values": {"electronic_permittivity": 5.71, "refractive_index": 2.39, "principal_refractive_indices": [2.353, 2.409, 2.409], "birefringence": 0.056, "reflectance_below_the_gap": 0.168, "electronic_polarisability_Å3_per_formula_unit": 23.4, "electronic_permittivity_tensor": [[5.8, 0, 0], [0, 5.8, 0], [0, 0, 5.54]], "born_charges_e": [{"site": "Hg", "mean": 2.53, "tensor": [[2.71, -0.27, 0], [0.27, 2.71, 0], [0, 0, 2.17]]}, {"site": "Ga1", "mean": 2.76, "tensor": [[2.9, 0.51, 0], [-0.51, 2.9, 0], [0, 0, 2.47]]}, {"site": "Ga2", "mean": 2.7, "tensor": [[2.47, 0.06, 0], [-0.06, 2.47, 0], [0, 0, 3.17]]}, {"site": "S", "mean": -2.0, "tensor": [[-2.14, -0.53, -0.57], [-0.38, -1.89, 0.29], [-0.53, 0.44, -1.95]]}]}, "measured": ["Measured: refractive index 2.477 (single crystal, at 1076 nm, in the basal plane).", "Measured: refractive index 2.5796 (single crystal, at 650 nm, in the basal plane).", "Measured: refractive index 2.5979 (at 549.5 nm, along c, 298 K).", "Measured: size of the birefringence 0.06 (defect chalcopyrite, approximate)."], "ground_state": {"method": "r²SCAN", "program": "dft", "energy_above_hull_meV_per_atom": 0, "magnetic_order": "none"}, "notes_on_the_results": {"notes": ["The field's k-mesh was a little too coarse. So HSE06's response is corrected by two thirds of the change that r²SCAN shows from that mesh to a converged one, since HSE06's electronic permittivity changed by about that share in our tests. Uncorrected, the mean electronic permittivity is 5.52.", "The remaining notes are on the crystal's structure and ground state.", "Learned potentials relaxed some other structures of this formula and put them higher, and DFT didn't calculate them, so one may still be lower."]}, "run_times": {"this_property": ["HSE06 single point (7 atoms, 32 k-points): 10 s on 16 vCPUs (AMD EPYC).", "HSE06 DFPT permittivity and Born charges with their ground state (7 atoms, 32 k-points): 5.7 min on 16 vCPUs (AMD EPYC).", "r²SCAN DFPT permittivity and Born charges with their ground state (7 atoms, 32 k-points): 57 s on 4 vCPUs (AMD EPYC).", "r²SCAN DFPT permittivity and Born charges with their ground state (7 atoms, 5×5×5 k-mesh, further k-points of its own for the field's response): 23 s on 16 vCPUs (AMD EPYC).", "Together these used 1.7 vCPU-hours."]}}